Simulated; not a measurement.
{"formula": "Hf6ZrTi2", "space_group": "P6/mmm", "property": "relaxed structure and formation energy", "method": {"name": "r²SCAN", "program": "dft", "known_error": "On alloys and other crystals with few anions or none in our tests, it missed measured formation enthalpies by 0.05 eV per atom and volumes by 1.5% on average. Its competing phases and elements may have used any of our builds. Put on one zero, their energies agreed within 0.13 meV per atom in nine of ten, but about one magnetic run in fifty ended in another state."}, "notes": ["A learned potential took the relaxation's first steps, and DFT finished it. No distortion of lower symmetry was looked for, except any that an order of spins or orbitals brings, so the crystal may be unstable against one.", "The values with spin–orbit coupling rest on a further run, with no atom moved and the spins started along c. All the others leave it out.", "The hull is built from a list of measured and predicted phases of these elements, in the same method. Most of those were relaxed by a learned potential and then loosely by DFT, which in a few left the potential's cell as it was.", "In our tests the cohesive energies of 22 transition metals missed by 0.4 eV per atom on average, and a compound carries its elements' errors in proportion.", "The states at the Fermi level are averaged over about 0.1 eV.", "A label such as Hf1 counts that element's sites, in the structure's order.", "The formation energy is relative to hcp Hf, ω-Zr (lower in r²SCAN than its usual form) and ω-Ti (lower in r²SCAN than its usual form).", "Our list of phases has no other structure of this formula, so none was compared.", "r²SCAN can give a metal moments that are too large, or that the real one lacks, and can choose the wrong order."], "structure": {"cell": {"a": 4.927, "c": 9.147}, "sites": [["Hf", "2e", 0, 0, 0.3372], ["Hf", "4h", "1/3", "2/3", 0.1731], ["Zr", "1a", 0, 0, 0], ["Ti", "2d", "1/3", "2/3", 0.5]], "relaxed_in": "r²SCAN", "before_relaxation": {"source": "a calculated one from the Alexandria database", "space_group": "P6/mmm", "cell": {"a": 4.91, "c": 9.188}, "sites": [["Hf", "2e", 0, 0, 0.3382], ["Hf", "4h", "1/3", "2/3", 0.1726], ["Zr", "1a", 0, 0, 0], ["Ti", "2d", "1/3", "2/3", 0.5]]}}, "values": {"formation_energy_eV_per_atom": 0.049, "energy_above_hull_meV_per_atom": 60, "cohesive_energy_eV_per_atom": 5.87, "band_gap_eV": 0.0, "states_at_fermi_level_per_eV_per_atom": 0.72, "unenhanced_sommerfeld_coefficient_mJ_per_K2_per_mol_of_atoms": 1.7, "density_g_per_cm3": 10.86, "volume_Å3_per_atom": 21.37, "magnetic_order": "antiferromagnetic", "kind_of_order_is_decided_in_this_method": true, "net_moment_μB_per_formula_unit": 0.0, "formation_energy_with_spin_orbit_eV_per_atom": 0.049, "band_gap_with_spin_orbit_eV": 0.0, "states_at_fermi_level_with_spin_orbit_per_eV_per_atom": 0.71, "dimensions_of_bonding": 3, "is_polar": false, "nearest_neighbours_Å": {"Hf–Hf": 2.84, "Ti–Ti": 2.84, "Hf–Zr": 3.08}, "neighbours": {"Hf1": "7 Hf (1 at 2.98 and 6 at 3.22 Å), 1 Zr at 3.08 Å and 6 Ti at 3.21 Å", "Hf2": "7 Hf (3 at 2.84, 1 at 3.17 and 3 at 3.22 Å), 1 Ti at 2.99 Å and 3 Zr at 3.26 Å", "Zr": "14 Hf (2 at 3.08 and 12 at 3.26 Å)", "Ti": "3 Ti at 2.84 Å and 8 Hf (2 at 2.99 and 6 at 3.21 Å)"}, "lowest_mixture_of_other_formulas": [{"formula": "Hf", "share_of_atoms": 0.5}, {"formula": "HfTi2", "space_group": "P6/mmm", "share_of_atoms": 0.333, "formation_energy_eV_per_atom": -0.017, "structure_is_from": "OQMD"}, {"formula": "HfZr2", "space_group": "P6/mmm", "share_of_atoms": 0.167, "formation_energy_eV_per_atom": -0.03, "structure_is_from": "OQMD"}], "energy_above_that_mixture_meV_per_atom": 60}, "run_times": {"relaxation_and_ground_state": ["The learned potential PET-MAD, first guess at the structure, which DFT may not use (9 atoms): 8 s on 4 vCPUs (AMD EPYC).", "r²SCAN single point, 10 runs: from 11 s (9 atoms, 196 k-points, light settings) to 95 s (9 atoms, 600 k-points, spin-polarised) on 4 vCPUs (Intel Xeon), summing to 7.3 min.", "r²SCAN single point, 4 runs (18 atoms, 96 k-points, spin-polarised, light settings): 24 to 36 s each on 16 vCPUs (Intel Xeon), summing to 1.9 min.", "r²SCAN relaxation, 2 runs (9 atoms, 256 k-points, spin-polarised, 5 steps): 25 to 81 s each on 16 vCPUs (Intel Xeon).", "r²SCAN single point with band energies (9 atoms, 600 k-points, bands at 108 k-points, spin-polarised): 50 s on 16 vCPUs (Intel Xeon).", "r²SCAN single point with density of states (9 atoms, 144 k-points, 1,152-point k-mesh for the density of states, spin-polarised): 27 s on 16 vCPUs (Intel Xeon).", "r²SCAN+SOC single point with density of states (9 atoms, 144 k-points, 1,152-point k-mesh for the density of states): 79 s on 16 vCPUs (Intel Xeon).", "Together these used 2.2 vCPU-hours."]}}